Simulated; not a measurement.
{"formula": "La2FePdO6", "space_group": "C2/m", "property": "electric field gradients and quadrupole couplings", "method": {"name": "r²SCAN+U (U = 2.5 eV on Fe)", "program": "dft", "known_error": "In our tests on 74 crystals, none a known magnet or with a U, 83 quadrupole couplings lay typically 10% from the measured ones, but small ones can be far off, and in four salts with nearly degenerate d orbitals Fe's Mössbauer splittings were mostly 1.6 to 3 times too large."}, "notes": ["The gradients are for atoms at rest. Vzz is the tensor's principal value of largest size. A coupling is the size of eQVzz/h, for the isotope's tabulated quadrupole moment Q (Stone, IAEA, INDC(NDS)-0833, 2021). A site's number counts its element's sites in the structure's order.", "The gradients are those of the magnetic state, whose order, uneven filling of the orbitals or slight distortion can give a site a gradient or an asymmetry that the structure's symmetry forbids. Where it makes a site's atoms differ, the largest is given. An NQR line leaves out the hyperfine field of that order, which would split it.", "The remaining notes are on the crystal's structure and ground state.", "r²SCAN+U can choose the wrong magnetic order, or give one to a crystal that really has none."], "caution": "Some of these results are doubtful; see the notes after them.", "values": {"sites": {"La": {"Vzz_1e21_V_per_m2": -12.7, "asymmetry": 0.82, "Vzz_axis": "towards a neighbouring O", "isotope": "139La", "quadrupole_coupling_size_MHz": 63.0, "highest_NQR_line_MHz": 12.5}, "Fe": {"Vzz_1e21_V_per_m2": -3.62, "asymmetry": 0.43}, "Pd": {"Vzz_1e21_V_per_m2": null}, "O1": {"Vzz_1e21_V_per_m2": 7.02, "asymmetry": 0.24, "isotope": "17O", "quadrupole_coupling_size_MHz": 4.34, "highest_NQR_line_MHz": 1.29}, "O2": {"Vzz_1e21_V_per_m2": 9.49, "asymmetry": 0.1, "isotope": "17O", "quadrupole_coupling_size_MHz": 5.87, "highest_NQR_line_MHz": 1.76}}}, "structure": {"cell": {"a": 9.901, "b": 5.506, "c": 5.599, "beta": 123.96}, "sites": [["La", "4i", 0.248, 0, 0.7357], ["Fe", "2a", 0, 0, 0], ["Pd", "2d", 0, 0.5, 0.5], ["O", "4i", 0.2325, 0, 0.1404], ["O", "8j", 0.0565, 0.249, 0.3048]], "relaxed_in": "r²SCAN+U (U = 2.5 eV on Fe)", "starting_structure": "a calculated one from the Alexandria database"}, "ground_state": {"method": "r²SCAN+U", "program": "dft", "energy_above_hull_meV_per_atom": 51, "magnetic_order": "ferrimagnetic"}, "notes_on_the_results": {"notes": ["In 10²¹ V/m², Vzz comes out as −8.76 (asymmetry 0.11) at Pd. That isn't given as a value, since it's what is left of large parts that cancel, on which our codes have disagreed.", "Where the asymmetry is near 1, Vzz's sign and axis say little.", "The remaining notes are on the crystal's structure and ground state.", "The crystal's relaxation began in space group R-3 with 10 atoms in the primitive cell, and didn't keep that symmetry.", "The electrons with a U may settle in several states, and this is the lowest that a search found in this cell.", "The crystal has moments on Pd, which has no U, and in our tests on such compounds the gap in r²SCAN+U was typically a third of HSE06's."]}, "run_times": {"this_property": ["r²SCAN+U single point with electric field gradients (20 atoms, 150 k-points, spin-polarised): 53 s on 16 vCPUs (AMD EPYC)."]}}